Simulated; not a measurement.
{"formula": "SrPd4Si12", "space_group": "Im-3", "property": "relaxed structure and formation energy", "method": {"name": "r²SCAN", "program": "dft", "known_error": "On alloys and other crystals with few anions or none in our tests, it missed measured formation enthalpies by 0.05 eV per atom and volumes by 1.5% on average. Its competing phases and elements may have used any of our builds. Put on one zero, their energies agreed within 0.13 meV per atom in nine of ten, but about one magnetic run in fifty ended in another state."}, "notes": ["The hull is built from a list of measured and predicted phases of these elements, in the same method. Most of those were relaxed by a learned potential and then loosely by DFT, which in a few left the potential's cell as it was.", "In our tests the cohesive energies of 22 transition metals missed by 0.4 eV per atom on average, and a compound carries its elements' errors in proportion.", "The states at the Fermi level are averaged over about 0.1 eV.", "The formation energy is relative to fcc Sr (ferromagnetic in r²SCAN, unlike the real metal; the moments lower that metal by about 8 meV per Sr atom), fcc Pd (ferromagnetic in r²SCAN, unlike the real metal; the moments lower that metal by about 10 meV per Pd atom) and diamond Si.", "Our list of phases has no other structure of this formula, so none was compared."], "values": {"formation_energy_eV_per_atom": -0.159, "energy_above_hull_meV_per_atom": 193, "cohesive_energy_eV_per_atom": 4.52, "band_gap_eV": 0.0, "states_at_fermi_level_per_eV_per_atom": 0.47, "unenhanced_sommerfeld_coefficient_mJ_per_K2_per_mol_of_atoms": 1.11, "density_g_per_cm3": 4.77, "volume_Å3_per_atom": 17.4, "magnetic_order": "none", "dimensions_of_bonding": 3, "is_polar": false, "nearest_neighbours_Å": {"Si–Si": 2.36, "Pd–Si": 2.44, "Sr–Si": 3.27}, "neighbours": {"Sr": "12 Si at 3.27 Å", "Pd": "6 Si at 2.44 Å [octahedron, angles 81 to 99°]", "Si": "2 Si at 2.36 and 2.50 Å, 2 Pd at 2.44 Å and 1 Sr at 3.27 Å [4 more Si at 3.18 Å]"}, "shortest_distances_of_other_pairs_Å": {"Sr–Pd": 3.64}, "lowest_mixture_of_other_formulas": [{"formula": "Si", "share_of_atoms": 0.444}, {"formula": "SrPd6Si6", "space_group": "Ibam", "share_of_atoms": 0.425, "formation_energy_eV_per_atom": -0.627, "structure_is_from": "the Materials Project"}, {"formula": "Sr2Pd3Si5", "space_group": "Ibam", "share_of_atoms": 0.131, "formation_energy_eV_per_atom": -0.656, "structure_is_from": "Alexandria"}], "energy_above_that_mixture_meV_per_atom": 193}, "structure": {"cell": {"a": 8.395}, "sites": [["Sr", "2a", 0, 0, 0], ["Pd", "8c", 0.25, 0.25, 0.25], ["Si", "24g", 0, 0.1487, 0.3595]], "relaxed_in": "r²SCAN", "before_relaxation": {"source": "a guess, made by putting other elements into a known structure and scaling its cell", "space_group": "Im-3", "cell": {"a": 8.398}, "sites": [["Sr", "2a", 0, 0, 0], ["Pd", "8c", 0.25, 0.25, 0.25], ["Si", "24g", 0, 0.16, 0.3451]]}}, "notes_on_the_results": {"notes": ["DFT reaches this structure both by itself and after a learned potential has taken the relaxation's first steps. No distortion of lower symmetry was looked for, except any that an order of spins or orbitals brings, so the crystal may be unstable against one.", "No moments survive from a start with parallel spins."]}, "run_times": {"relaxation_and_ground_state": ["The learned potential PET-MAD, first guess at the structure, which DFT may not use (17 atoms): 10 s on 4 vCPUs (AMD EPYC).", "r²SCAN single point, 5 runs (17 atoms): from 6 s (5×5×5 k-mesh, light settings) to 11 s (32 k-points, spin-polarised) on 4 vCPUs (AMD EPYC), summing to 47 s.", "r²SCAN relaxation (17 atoms, 5×5×5 k-mesh, 4 steps): 7 s on 16 vCPUs (AMD EPYC).", "r²SCAN relaxation (17 atoms, 4×4×4 k-mesh, 5 steps): 12 s on 4 vCPUs (AMD EPYC).", "r²SCAN single point with band energies (17 atoms, 6×6×6 k-mesh, bands at 59 k-points): 11 s on 16 vCPUs (AMD EPYC).", "Together these used 9.4 vCPU-minutes."]}}